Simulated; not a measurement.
{"formula": "BiMnO3", "space_group": "C2/c", "property": "the optical frequencies, with the atoms that move in each", "method": {"name": "lattice dynamics at Γ, starting from the crystal as relaxed in PBE+D3", "program": "our DFT code", "run_in": "PBE+D3", "as_run": ["Our DFT code calculated the vibrations at Γ by perturbation theory in PBE+D3, for the relaxed crystal, in its magnetic order."], "in_general": "The harmonic frequencies at the zone centre of the primitive cell are calculated in the ground state's own method and magnetic order, for a metal or an insulator. They leave out the longitudinal shift, anharmonicity and the rest of the zone, so they can't show that a crystal is stable. Against 15 or more crystals' measurements, r²SCAN's and HSE06's highest frequency was typically 2 or 3% off, more if soft. Our DFT code gives the force constants, or VASP the forces on displaced atoms, from which our own scripts take them. The scripts impose the crystal's symmetry and the acoustic sum rule, and find the modes.", "caveats": ["The ground state's runs didn't search the filling of the open d or f shell, so a state of lower energy, perhaps with a gap, may have been missed."]}, "notes": ["Our DFT code calculated the vibrations at Γ by perturbation theory in PBE+D3, for the relaxed crystal, in its magnetic order."], "structure": {"cell": {"a": 9.562, "b": 5.537, "c": 9.702, "beta": 108.78}, "sites": [["Bi", "8f", 0.1334, 0.2169, 0.6274], ["Mn", "4c", 0.25, 0.25, 0], ["Mn", "4e", 0, 0.2361, 0.25], ["O", "8f", 0.0889, 0.1945, 0.085], ["O", "8f", 0.1534, 0.4633, 0.3731], ["O", "8f", 0.1478, 0.0331, 0.8419]], "relaxed_in": "PBE+D3", "starting_structure": "a calculated one from the Materials Project"}, "values": {"lowest_optical_vibration_at_Γ_in_cm⁻¹": 46, "highest_vibration_at_Γ_without_the_longitudinal_shift_in_cm⁻¹": 520}, "notes_on_the_results": {"notes": ["Optical vibrations at Γ in cm⁻¹, each with the element that has the largest share of its kinetic energy: 46 (79% Bi), 56 (73% Bi), 64 (89% Bi), 65 (84% Bi), 75 (46% Bi), 78 (56% O), 83 (83% Bi), 84 (65% Bi), 91 (94% Bi), 92 (93% Bi), 96 (95% Bi), 115 (71% O), 134 (39% Bi), 167 (52% O), 174 (55% O), 182 (83% O), 206 (46% O), 212 (57% O), 217 (50% O), 231 (97% O), 237 (64% Mn), 240 (93% O), 245 (83% O), 252 (76% O), 256 (52% O), 262 (84% O), 272 (74% O), 281 (62% Mn), 283 (72% Mn), 286 (53% Mn), 293 (61% O), 314 (57% O), 318 (50% O), 318 (60% O), 323 (90% O), 324 (69% Mn), 326 (98% O), 331 (98% O), 337 (54% Mn), 340 (50% O), 350 (93% O), 354 (89% O), 363 (90% O), 380 (93% O), 392 (87% O), 402 (82% O), 407 (99% O), 408 (98% O), 428 (86% O), 439 (96% O), 456 (100% O), 477 (92% O), 484 (99% O), 491 (95% O), 494 (97% O), 510 (92% O), 520 (88% O).", "Each element's frequency in cm⁻¹, if one of its atoms moved in every primitive cell, all in step, with the other atoms held, as a root mean square over sites and directions: Bi 105, Mn 278 and O 345. The root mean square of all the frequencies at Γ, with the three acoustic ones as zero, is 298 cm⁻¹."]}, "run_times": {"this_calculation": ["Our DFT code, PBE+D3 DFPT Γ-point phonons with their ground state (20 atoms, 405 k-points, spin-polarised): 3.2 h on 16 vCPUs (Intel Xeon)."]}}